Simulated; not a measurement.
{"formula": "NiCr7O12", "space_group": "R3c", "property": "relaxed structure and formation energy", "method": {"name": "r²SCAN+U (U = 2.4 eV on Ni and 1 eV on Cr)", "program": "dft", "known_error": "On oxides and halides with a U in our tests, it missed measured formation enthalpies by 0.03 eV per atom and volumes by 1% on average. Its competing phases and elements may have used any of our builds. Put on one zero, their energies agreed within 0.13 meV per atom in nine of ten, but about one magnetic run in fifty ended in another state."}, "notes": ["A learned potential took the relaxation's first steps, and DFT finished it. No distortion of lower symmetry was looked for, except any that an order of spins or orbitals brings, so the crystal may be unstable against one.", "The hull is built from a list of measured and predicted phases of these elements, in the same method. Most of those were relaxed by a learned potential and then loosely by DFT, which in a few left the potential's cell as it was.", "The energies of the metals with a U, and of O₂, F₂ and Cl₂, each have a shift that is fitted to measured formation enthalpies.", "The states at the Fermi level are averaged over about 0.1 eV.", "A label such as Cr1 counts that element's sites, in the structure's order.", "The formation energy is relative to Ni's fitted energy, Cr's fitted energy and O₂'s fitted energy.", "Our list of phases has no other structure of this formula, so none was compared.", "r²SCAN+U can choose the wrong magnetic order, or give one to a crystal that really has none."], "caution": "Some of these results are doubtful; see the notes after them.", "values": {"formation_energy_eV_per_atom": -2.195, "energy_above_hull_meV_per_atom": 23, "band_gap_eV": 0.0, "states_at_fermi_level_per_eV_per_atom": 0.26, "unenhanced_sommerfeld_coefficient_mJ_per_K2_per_mol_of_atoms": 0.61, "density_g_per_cm3": 5.28, "volume_Å3_per_atom": 9.66, "magnetic_order": "ferrimagnetic", "kind_of_order_is_decided_in_this_method": false, "net_moment_μB_per_formula_unit": 2.81, "dimensions_of_bonding": 3, "is_polar": true, "nearest_neighbours_Å": {"Cr–O": 1.94, "Ni–O": 1.99}, "neighbours": {"Ni": "6 O (3 at 1.99 and 3 at 2.09 Å) [NiO₆ octahedron, angles 80 to 101°]", "Cr1, Cr2 and Cr3": "6 O at 1.94 to 2.03 Å [CrO₆ octahedron, angles 80 to 100°]", "O1 and O4": "4 Cr at 1.96 to 2.03 Å", "O2 and O3": "3 Cr at 1.94 to 2.01 Å and 1 Ni at 1.99 to 2.09 Å"}, "shortest_distances_of_other_pairs_Å": {"Cr–Cr": 2.67, "Ni–Cr": 2.67}, "lowest_mixture_of_other_formulas": [{"formula": "Cr2O3", "space_group": "R-3c", "share_of_atoms": 0.833, "formation_energy_eV_per_atom": -2.375, "structure_is_from": "the Materials Project"}, {"formula": "NiCrO4", "space_group": "Cmcm", "share_of_atoms": 0.1, "formation_energy_eV_per_atom": -1.564, "structure_is_from": "the Materials Project"}, {"formula": "NiO", "space_group": "Fm-3m", "share_of_atoms": 0.067, "formation_energy_eV_per_atom": -1.234, "structure_is_from": "the Materials Project"}], "energy_above_that_mixture_meV_per_atom": 23}, "structure": {"cell": {"a": 9.932, "c": 13.57}, "sites": [["Ni", "6a", 0, 0, 0.0003], ["Cr", "6a", 0, 0, 0.1974], ["Cr", "18b", 0.0003, 0.5009, 0.0039], ["Cr", "18b", 0.0012, 0.5001, 0.7004], ["O", "18b", 0.0004, 0.3471, 0.6023], ["O", "18b", 0.0142, 0.1856, 0.4342], ["O", "18b", 0.1551, -0.0015, 0.1042], ["O", "18b", 0.1681, 0.4867, 0.4352]], "relaxed_in": "r²SCAN+U (U = 2.4 eV on Ni and 1 eV on Cr)", "before_relaxation": {"source": "a calculated one from the Open Quantum Materials Database", "space_group": "R3c", "cell": {"a": 10.021, "c": 13.599}, "sites": [["Ni", "6a", 0, 0, 0], ["Cr", "6a", 0, 0, 0.1987], ["Cr", "18b", 0.0015, 0.5004, 0.0018], ["Cr", "18b", 0.0022, 0.4999, 0.7023], ["O", "18b", 0.0012, 0.3492, 0.6018], ["O", "18b", 0.0151, 0.185, 0.435], ["O", "18b", 0.1545, 0.0008, 0.1037], ["O", "18b", 0.1678, 0.4849, 0.4352]]}}, "notes_on_the_results": {"notes": ["Through its 6 O, Ni shares a face with 1 Cr, edges with 3 Cr, and corners with 9 Cr. Through its 6 O, Cr1 shares a face with 1 Ni, edges with 3 Cr, and corners with 9 Cr (Cr–O–Cr 121 to 134°). Through its 6 O, Cr2 shares a face with 1 Cr, edges with 3 Cr, and corners with 2 Ni and 7 Cr (Cr–O–Cr 121 to 133°). Through its 6 O, Cr3 shares a face with 1 Cr, edges with 1 Ni and 2 Cr, and corners with 1 Ni and 8 Cr (Cr–O–Cr 121 to 135°).", "The magnetic order is undecided, since the lowest states are too close to rank with confidence.", "In its magnetic order, a distortion shifts atoms by up to 0.03 Å, which is averaged out in the structure that is given. Before that averaging, half of Ni has 6 O at 1.99 to 2.11 Å and half has 6 O at 1.98 to 2.12 Å; 2/3 of Cr2 has 6 O at 1.95 to 2.02 Å, 1/6 has 6 O at 1.94 to 2.02 Å and 1/6 has 6 O at 1.95 to 2.02 Å; 2/3 of Cr3 has 6 O at 1.93 to 2.03 Å, 1/6 has 6 O at 1.94 to 2.04 Å and 1/6 has 6 O at 1.94 to 2.02 Å.", "Occupations of the d shells' natural orbitals, out of 1 for each spin, with U = 1 eV on Cr and 2.4 eV on Ni: Ni, majority 1.00 × 2, 0.99 × 2, 0.93 and minority 0.99 × 3, 0.18, 0.17; Cr1, majority 0.98, 0.97, 0.95, 0.32, 0.31 and minority 0.25, 0.24, 0.10, 0.09 × 2; Cr2, majority 0.98, 0.97, 0.92, 0.33, 0.32 and minority 0.25, 0.24, 0.10, 0.09 × 2; Cr3, majority 0.98, 0.97, 0.91, 0.33, 0.32 and minority 0.25, 0.24, 0.10, 0.09 × 2.", "The electrons with a U may settle in several states, and this is the lowest that a search found in this cell.", "Its Fermi level lies about 0.2 eV below a gap of about 2.4 eV, with 2 holes between them for every 40 atoms. A functional without exact exchange, or a high symmetry, can spread out a carrier that the real crystal traps.", "The crystal comes out as a metal with its U, which suits insulators: a U favours moments, and an order of charges or orbitals that would open a gap can be missed."]}, "run_times": {"relaxation_and_ground_state": ["The learned potential PET-OMat, first guess at the structure, which DFT may not use (40 atoms): 13 s on 4 vCPUs (AMD EPYC).", "r²SCAN+U single point, 6 runs (40 atoms, 3×3×3 k-mesh, spin-polarised): 40 s to 1.8 min each on 4 vCPUs (AMD EPYC), summing to 7.1 min.", "r²SCAN+U single point, 109 runs: from 16 s (40 atoms, 16 k-points, spin-polarised, light settings) to 4.9 min (80 atoms, 128 k-points, spin-polarised) on 16 vCPUs, summing to 1.8 h.", "r²SCAN+U search for the lowest filling of the orbitals, 3 runs (40 atoms, spin-polarised, light settings): from 81 s to 4.8 min (both of those: 8 k-points) on 4 vCPUs (AMD EPYC), summing to 8.4 min.", "r²SCAN+U relaxation, 11 runs (spin-polarised): from 54 s (40 atoms, 108 k-points, 5 steps) to 5.0 min (40 atoms, 108 k-points, 7 steps) on 16 vCPUs (AMD EPYC), summing to 27 min.", "r²SCAN+U single point with band energies, 2 runs (40 atoms, 256 k-points, spin-polarised): 3.2 min (bands at 37 k-points) and 6.4 min (bands at 343 k-points) on 16 vCPUs (AMD EPYC).", "Together these used 40 vCPU-hours."]}}